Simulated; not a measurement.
{"formula": "Tl2CeP2S7", "space_group": "P2_1/c", "property": "electric field gradients and quadrupole couplings", "method": {"name": "r²SCAN+rVV10", "program": "dft", "known_error": "In our tests on 74 crystals, none a known magnet or with a U, 83 quadrupole couplings lay typically 10% from the measured ones, but small ones can be far off, and in four salts with nearly degenerate d orbitals Fe's Mössbauer splittings were mostly 1.6 to 3 times too large."}, "notes": ["The gradients are for atoms at rest. Vzz is the tensor's principal value of largest size. A coupling is the size of eQVzz/h, for the isotope's tabulated quadrupole moment Q (Stone, IAEA, INDC(NDS)-0833, 2021). A site's number counts its element's sites in the structure's order.", "Spin–orbit coupling is left out, which can move the gradients at and beside Tl and Ce. In our tests it moved some heavy elements' by next to nothing, and Bi's in Bi₂Se₃ by over half.", "We haven't compared a gradient at Tl1 and Tl2 with measurement, so the known error doesn't cover it.", "The gradients are those of the magnetic state, whose order, uneven filling of the orbitals or slight distortion can give a site a gradient or an asymmetry that the structure's symmetry forbids. Where it makes a site's atoms differ, the largest is given. An NQR line leaves out the hyperfine field of that order, which would split it.", "The remaining notes are on the crystal's structure and ground state.", "r²SCAN leaves the 4f electron of trivalent Ce at the Fermi level, which can make an insulator a metal. A partly filled 4f shell has several states in r²SCAN, and a calculation can end in one that is up to 0.1 eV per atom above the lowest.", "r²SCAN+rVV10 can choose the wrong magnetic order, or give one to a crystal that really has none."], "caution": "Some of these results are doubtful; see the notes after them.", "values": {"sites": {"Tl1": {"Vzz_1e21_V_per_m2": 7.98, "asymmetry": 0.93}, "Tl2": {"Vzz_1e21_V_per_m2": 8.9, "asymmetry": 0.33}, "Ce": {"Vzz_1e21_V_per_m2": null}, "P1": {"Vzz_1e21_V_per_m2": -1.01, "asymmetry": 0.98}, "P2": {"Vzz_1e21_V_per_m2": 1.2, "asymmetry": 0.09}, "S1": {"Vzz_1e21_V_per_m2": 16.6, "asymmetry": 0.13, "Vzz_axis": "towards a neighbouring P", "isotope": "33S", "quadrupole_coupling_size_MHz": 27.9, "highest_NQR_line_MHz": 14.0}, "S2": {"Vzz_1e21_V_per_m2": 16.8, "asymmetry": 0.15, "Vzz_axis": "towards a neighbouring P", "isotope": "33S", "quadrupole_coupling_size_MHz": 28.2, "highest_NQR_line_MHz": 14.2}, "S3": {"Vzz_1e21_V_per_m2": 17.3, "asymmetry": 0.08, "Vzz_axis": "towards a neighbouring P", "isotope": "33S", "quadrupole_coupling_size_MHz": 29.0, "highest_NQR_line_MHz": 14.5}, "S4": {"Vzz_1e21_V_per_m2": 16.8, "asymmetry": 0.22, "Vzz_axis": "towards a neighbouring P", "isotope": "33S", "quadrupole_coupling_size_MHz": 28.2, "highest_NQR_line_MHz": 14.2}, "S5": {"Vzz_1e21_V_per_m2": 16.9, "asymmetry": 0.19, "Vzz_axis": "towards a neighbouring P", "isotope": "33S", "quadrupole_coupling_size_MHz": 28.4, "highest_NQR_line_MHz": 14.3}, "S6": {"Vzz_1e21_V_per_m2": 16.3, "asymmetry": 0.01, "Vzz_axis": "towards a neighbouring P", "isotope": "33S", "quadrupole_coupling_size_MHz": 27.4, "highest_NQR_line_MHz": 13.7}, "S7": {"Vzz_1e21_V_per_m2": 17.1, "asymmetry": 0.04, "Vzz_axis": "towards a neighbouring P", "isotope": "33S", "quadrupole_coupling_size_MHz": 28.8, "highest_NQR_line_MHz": 14.4}}}, "structure": {"cell": {"a": 9.219, "b": 6.714, "c": 20.46, "beta": 107.95}, "sites": [["Tl", "4e", 0.1782, 0.0152, 0.3145], ["Tl", "4e", 0.2465, 0.5153, 0.4907], ["Ce", "4e", 0.3373, 0.0277, 0.6514], ["P", "4e", 0.034, 0.0074, 0.453], ["P", "4e", 0.4312, 0.5121, 0.334], ["S", "4e", 0.0494, 0.2445, 0.6005], ["S", "4e", 0.0734, 0.7484, 0.0997], ["S", "4e", 0.2178, 0.0003, 0.7661], ["S", "4e", 0.2622, 0.0229, 0.4885], ["S", "4e", 0.4111, 0.0577, 0.2175], ["S", "4e", 0.4486, 0.7458, 0.3994], ["S", "4e", 0.4758, 0.2376, 0.8935]], "relaxed_in": "r²SCAN+rVV10", "starting_structure": "a measured one from the Crystallography Open Database"}, "ground_state": {"method": "r²SCAN+rVV10", "program": "dft", "energy_above_hull_meV_per_atom": 0, "magnetic_order": "ferromagnetic", "kind_of_order_is_decided_in_this_method": false}, "notes_on_the_results": {"notes": ["In 10²¹ V/m², Vzz comes out as −8.64 (asymmetry 0.45) at Ce. That isn't given as a value, since the f shell may be partly filled, and this calculation can't be relied on for which of its orbitals are filled.", "By Löwdin's projections, S3's p orbital along the axis of Vzz holds 1.19 electrons, and the two across it 1.69 each on average; S5's p orbital along the axis of Vzz holds 1.21 electrons, and the two across it 1.70 each on average; S7's p orbital along the axis of Vzz holds 1.19 electrons, and the two across it 1.68 each on average. These counts move charge from anions to cations, so they compare only between sites with like neighbours, and to about 0.03 electron. In our tests such counts followed large changes of a gradient, but not always those of about 10%.", "Where the asymmetry is near 1, Vzz's sign and axis say little.", "The remaining notes are on the crystal's structure and ground state.", "Learned potentials relaxed some other structures of this formula and put them higher, and DFT didn't calculate them, so one may still be lower.", "The magnetic order is undecided, since the runs disagree on how the lowest states rank.", "Beside the open 4f shell of trivalent Ce, the gap in r²SCAN+rVV10 usually opens at the 4f levels, and one of this size was typically a third of HSE06's in our tests."]}, "run_times": {"this_property": ["r²SCAN+rVV10 single point with electric field gradients, with its SCF unconverged (48 atoms, 32 k-points, spin-polarised): 12 min on 16 vCPUs (AMD EPYC).", "r²SCAN+rVV10 single point with electric field gradients (48 atoms, 32 k-points, spin-polarised): 15 min on 32 vCPUs (Intel Xeon).", "r²SCAN+rVV10 single point, with its SCF unconverged (48 atoms, 32 k-points, spin-polarised): 13 min on 16 vCPUs (AMD EPYC).", "r²SCAN+rVV10 single point (48 atoms, 32 k-points, spin-polarised): 16 min on 32 vCPUs (AMD EPYC).", "Together these used 23 vCPU-hours."]}}